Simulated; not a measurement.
{"formula": "SrYF5", "space_group": "C2/c", "property": "point defect", "of": {"defect": "Sr on Y's site"}, "method": {"name": "HSE06 supercell at one k-point, with the atoms held where r²SCAN left them after a search in PBEsol, and corrected for its size", "program": "VASP 6.6.1, with our DFT code for the band gap and the permittivities, and pydefect 0.10.1 for the correction"}, "notes": ["Charges from +1 to −1 were calculated, in a supercell of 56 atoms whose images lie 9.8 Å apart. There, at one mean-value k-point, away from Γ, VASP relaxed twelve defect structures with PBEsol, and then, with r²SCAN, the best at each charge that the defect held. A relaxation stops, often at its first step in the second functional, once it is predicted to gain under 4 meV more in the first or 8 meV in the second, and that gain is counted. One that runs out of steps may have up to 50 meV left. The size correction (after Kumagai and Oba) uses a static permittivity of 8 to 32 by axis.", "Each charge's spin was chosen at a k-point that splits degenerate levels, and in PBEsol unless another came close there, so a higher one may be the true one. Only the nearest neighbours are listed, so longer bonds may be left out.", "The remaining notes are on the crystal's structure and ground state.", "The gap of a halide in r²SCAN is typically 25 to 35% too narrow, by our tests."], "caution": "Some of these results are doubtful; see the notes after them.", "values": {"host_band_gap_eV": 9.48, "stable_charges": null, "transition_levels": [{"charges": "+1/-1", "above_valence_band_eV": null, "below_conduction_band_eV": null}]}, "structure": {"cell": {"a": 4.289, "b": 15.66, "c": 5.673, "beta": 93.2}, "sites": [["Sr", "4e", 0, 0.1766, 0.25], ["Y", "4e", 0, 0.4239, 0.25], ["F", "4e", 0, 0.8757, 0.25], ["F", "8f", 0.0081, 0.3106, 0.0007], ["F", "8f", 0.2354, 0.4617, 0.6028]], "relaxed_in": "r²SCAN", "starting_structure": "a calculated one, made by putting other elements into a structure from the Materials Project or the Crystallography Open Database and relaxing it with the learned potential PET-OMat"}, "ground_state": {"method": "r²SCAN", "program": "our DFT code", "energy_above_hull_meV_per_atom": 16, "magnetic_order": "none"}, "notes_on_the_results": {"notes": ["VASP then ran HSE06 on three of the defect's structures and on the perfect cell, with the atoms held. Those are the states that were stable in r²SCAN or might become so, and the hybrid hasn't tested any other charge. The valence-band top is the perfect cell's highest level, moved by r²SCAN's step from its k-point to the true top, and the gap of 9.5 eV is HSE06's by our DFT code.", "The study in r²SCAN has these doubts. At a charge of +1, but for the move of the valence-band top to HSE06's, holes are bound hardly more deeply than in the perfect crystal, if at all, and may lie on the host. So that charge isn't counted. Whether a charge more positive than −1 is stable isn't known, since that turns on an energy that this method can't give. The hybrid ran only on its structures, so a level beside a charge of +1 isn't settled here either.", "As the Fermi level rises through the gap, the defect's charge seems to go from +1 to −1. (+1/−1) isn't settled, and came out 0.90 eV above the valence-band top and 8.58 eV below the conduction-band bottom. It takes more than one electron at once (negative U), and there the charge 0 lies 0.16 eV higher.", "Counting from the valence-band top, the study from r²SCAN's energies, in the same gap, has (+1/−1) at 1.09 eV. Not all of that study's levels are settled.", "At a charge of −1, it has 8 F at 2.40 to 2.45 Å, where Y had 8 F at 2.24 to 2.27 Å. At a charge of +1, with two unpaired electrons and 85% of the atoms' spin on four F, it has 8 F at 2.36 to 2.63 Å, where Y had 8 F at 2.24 to 2.27 Å, and one F atom has moved 1.5 Å off its site.", "HSE06 often makes so wide a gap too narrow, by a few tenths of an eV or, in the widest, by over 2 eV, so levels may lie further from one edge or both than is given, and one just inside the true gap may be missed."], "on_the_method": {"known_error": "This sort of defect wasn't checked systematically, but donors' levels deeper than 0.1 eV were 0.3 eV from measured ones on average, and anion vacancies' 0.5 eV."}}, "run_times": {"this_property": ["Our DFT code, r²SCAN single point (14 atoms, 48 k-points): 7 s on 4 vCPUs (AMD EPYC).", "Our DFT code, HSE06 single point with band energies (14 atoms, 36 k-points, bands at 3 k-points): 39 s on 16 vCPUs (AMD EPYC).", "Our DFT code, r²SCAN single point with band energies (14 atoms, 108 k-points, bands at 4 k-points): 11 s on 4 vCPUs (AMD EPYC).", "Our DFT code, r²SCAN DFPT Γ-point phonons, permittivity and Born charges with their ground state (14 atoms, 48 k-points, further k-points of its own for the field's response): 29 s on 16 vCPUs (AMD EPYC).", "pydefect, finite-size charge corrections, 13 runs: 2 to 3 s each on 4 vCPUs, summing to 29 s.", "Its runs, timed or not, include those on the perfect crystal, and the semilocal search for the defect's structures."]}}